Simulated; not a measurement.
{"formula": "MgNiP4O12", "space_group": "C2/c", "property": "band gap and magnetic moments under pressure", "method": {"name": "r²SCAN+U (U = 2.4 eV on Ni), from cells of slightly less and more volume with the shape and atoms relaxed, at 0 K", "program": "dft", "known_error": "In our tests of r²SCAN on nine mostly stiff crystals without moments, the gap's dE/d ln V was on average 1.0 eV from the measured one and its dE/dP 7 meV per GPa, though a soft crystal's error per GPa can be many times that, and those tests say nothing of a magnet's slopes."}, "notes": ["The remaining notes are on the crystal's structure and ground state.", "In our tests on oxides of divalent Mn or Ni, the gap in r²SCAN with a U was mostly too narrow, by up to 1.8 eV.", "r²SCAN+U can choose the wrong magnetic order, or give one to a crystal that really has none."], "caution": "Some of these results are doubtful; see the notes after them.", "values": {"gap_slope_with_pressure_meV_per_GPa": 18.1, "gap_slope_with_log_volume_eV": -1.25, "least_direct_gap_slope_with_log_volume_eV": null, "log_moment_slope_with_log_volume": -0.02, "hydrostatic_bulk_modulus_GPa": 68.8}, "structure": {"cell": {"a": 11.687, "b": 8.248, "c": 9.934, "beta": 118.73}, "sites": [["Mg", "4e", 0, 0.554, 0.25], ["Ni", "4c", 0.25, 0.25, 0], ["P", "8f", 0.0093, 0.2382, 0.4774], ["P", "8f", 0.197, 0.0091, 0.6973], ["O", "8f", 0.0293, 0.3811, 0.4035], ["O", "8f", 0.049, 0.2581, 0.9169], ["O", "8f", 0.0745, 0.1064, 0.1507], ["O", "8f", 0.1458, 0.1469, 0.5682], ["O", "8f", 0.2009, 0.4175, 0.8233], ["O", "8f", 0.2341, 0.076, 0.8499]], "relaxed_in": "r²SCAN+U (U = 2.4 eV on Ni)", "starting_structure": "a calculated one from the Materials Project"}, "ground_state": {"method": "r²SCAN+U", "program": "dft", "energy_above_hull_meV_per_atom": 0, "band_gap_eV": 4.89, "magnetic_order": "antiferromagnetic"}, "notes_on_the_results": {"notes": ["With 2% less and more volume (steps of 0.02 in ln V), and the shape and atoms relaxed, in the same magnetic order, the pressure changes by +1.43 and −1.32 GPa, which is a bulk modulus of 68.8 GPa. Each 1% of volume changes a by 0.51%, b by 0.21% and c by 0.34%, and the angles too.", "The r²SCAN+U gap changes by +22 meV when squeezed and by −28 meV when stretched, so dE/d ln V is −1.25 eV and dE/dP is 18.1 meV per GPa.", "The least direct gap changes by +22 meV when squeezed and by −30 meV when stretched. Those make no single slope. The squeezed side alone gives a dE/d ln V of −1.09 eV and the stretched side −1.50, and neither counts as a result.", "The integral of the spin density's size, which is 0.11 μB per atom, changes by +0.05% when squeezed and by −0.05% when stretched, so d ln m/d ln V is −0.02."]}, "run_times": {"this_property": ["r²SCAN+U relaxation in a fixed cell, 7 runs (36 atoms, 100 k-points, spin-polarised): from 86 s (2 steps) to 3.8 min (7 steps) on 16 vCPUs (AMD EPYC), summing to 19 min.", "r²SCAN+U single point with band energies, 3 runs (36 atoms, 100 k-points, bands at 53 k-points, spin-polarised): 53 to 65 s each on 16 vCPUs (AMD EPYC), summing to 2.9 min.", "Together these used 5.8 vCPU-hours."]}}